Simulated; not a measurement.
{"series": "H (between the sites) paired with another guest in Al", "what_changes": "the other guest", "about": "These values are gathered from the members' own records, and the series may have further members that aren't given here. A pair of members is compared in the methods that have both. The methods disagree on it if two put it in opposite orders, each by more than any stated margin, and it's otherwise too close to tell if one is within that margin. Signs are counted likewise. A percentage is null where the mean size is within the margin. Agreement between methods doesn't show that they're right.", "quantities": [{"quantity": "the greatest binding energy among the forms calculated, positive where the two attract, in eV", "methods_and_checks": ["Plane-wave PAW DFT in VASP 6.6.1, at 0 K and with no zero-point energy, in one periodic supercell of the ideal crystal. The learned potential PET-MAD proposed starts, and r²SCAN relaxed them. PBEsol and RPBE are single points on those structures, scaled to each one's own volume, and might themselves prefer others. r²SCAN is corrected to a denser k-mesh, on which the other two ran self-consistently. All three share r²SCAN's correction for elastic images. Against five measured pairs of substitutional metals in Cu and Ag, r²SCAN's mean error is 0.03 eV (29%), and it missed our mark on their differences, so close members may be out of order. It binds six measured pairs with interstitial guests in Nb and Ta 8 to 80% too weakly, which met our mark for two interstitials, and missed it for an interstitial with a substitutional guest. Compounds haven't been checked. In three tests in Al and Cu, a larger cell moved r²SCAN's values by 0.001 to 0.08 eV (2 to 60%)."], "members": [{"member": "Cu (in place of Al)", "note": "r²SCAN's are 1.80 Å apart.", "r²SCAN": 0.07, "PBEsol": 0.07, "RPBE": 0.04}, {"member": "F (off-centre in a vacancy of Al)", "note": "r²SCAN's are 2.56 Å apart. Its own record lists doubts.", "r²SCAN": 0.468, "PBEsol": 0.378, "RPBE": 0.387}, {"member": "H (between the sites)", "note": "r²SCAN's are 1.99 Å apart.", "r²SCAN": 0.091, "PBEsol": 0.067, "RPBE": 0.064}, {"member": "Mn (in place of Al)", "note": "r²SCAN's are 1.73 Å apart. Its own record lists doubts.", "r²SCAN": 0.1, "PBEsol": 0.245, "RPBE": 0.121}, {"member": "Mo (in place of Al)", "note": "r²SCAN's are 1.75 Å apart. Its own record lists doubts.", "r²SCAN": 0.218, "PBEsol": 0.264, "RPBE": 0.204}, {"member": "N (between the sites)", "note": "r²SCAN's are 2.30 Å apart.", "r²SCAN": 0.176, "PBEsol": 0.131, "RPBE": 0.138}, {"member": "O (between the sites)", "note": "r²SCAN's are 2.22 Å apart.", "r²SCAN": 0.171, "PBEsol": 0.12, "RPBE": 0.123}, {"member": "Ru (in place of Al)", "note": "r²SCAN's are 3.33 Å apart.", "r²SCAN": 0.084, "PBEsol": 0.069, "RPBE": 0.067}, {"member": "S (off-centre in a vacancy of Al)", "note": "r²SCAN's are 2.52 Å apart. Its own record lists doubts.", "r²SCAN": 0.415, "PBEsol": 0.303, "RPBE": 0.334}, {"member": "Si (in place of Al)", "note": "r²SCAN's are 4.36 Å apart.", "r²SCAN": 0.009, "PBEsol": 0.006, "RPBE": 0.005}, {"member": "Ti (in place of Al)", "note": "r²SCAN's are 1.79 Å apart. Its own record lists doubts.", "r²SCAN": 0.328, "PBEsol": 0.359, "RPBE": 0.29}], "agreement": {"margin": 0.02, "all methods": {"on_each_member's_sign": {"agree": 10, "disagree": 0, "too_close_to_tell": 1}, "on_each_pair's_order": {"agree": 44, "disagree": 3, "too_close_to_tell": 8}}, "PBEsol against r²SCAN": {"on_each_member's_sign": {"agree": 10, "disagree": 0, "too_close_to_tell": 1}, "on_each_pair's_order": {"agree": 44, "disagree": 3, "too_close_to_tell": 8}, "mean_difference": -0.0107, "mean_absolute_difference_as_percent_of_the_mean_size": 26.4, "mean_absolute_difference_in_changes_between_members_as_percent_of_their_mean_size": 46.1}, "RPBE against r²SCAN": {"on_each_member's_sign": {"agree": 10, "disagree": 0, "too_close_to_tell": 1}, "on_each_pair's_order": {"agree": 48, "disagree": 0, "too_close_to_tell": 7}, "mean_difference": -0.0325, "mean_absolute_difference_as_percent_of_the_mean_size": 18.7, "mean_absolute_difference_in_changes_between_members_as_percent_of_their_mean_size": 20.5}}}, {"quantity": "the binding energy of the closest form calculated (r²SCAN's lowest of any within 0.15 Å of the least distance), positive where the two attract, in eV", "methods_and_checks": ["Plane-wave PAW DFT in VASP 6.6.1, at 0 K and with no zero-point energy, in one periodic supercell of the ideal crystal. The learned potential PET-MAD proposed starts, and r²SCAN relaxed them. PBEsol and RPBE are single points on those structures, scaled to each one's own volume, and might themselves prefer others. r²SCAN is corrected to a denser k-mesh, on which the other two ran self-consistently. All three share r²SCAN's correction for elastic images. Against five measured pairs of substitutional metals in Cu and Ag, r²SCAN's mean error is 0.03 eV (29%), and it missed our mark on their differences, so close members may be out of order. It binds six measured pairs with interstitial guests in Nb and Ta 8 to 80% too weakly, which met our mark for two interstitials, and missed it for an interstitial with a substitutional guest. Compounds haven't been checked. In three tests in Al and Cu, a larger cell moved r²SCAN's values by 0.001 to 0.08 eV (2 to 60%)."], "members": [{"member": "Cu (in place of Al)", "note": "r²SCAN's are 1.80 Å apart.", "r²SCAN": 0.07, "PBEsol": 0.07, "RPBE": 0.04}, {"member": "F (off-centre in a vacancy of Al)", "note": "r²SCAN's are 2.15 Å apart. Its own record lists doubts.", "r²SCAN": 0.376, "PBEsol": 0.267, "RPBE": 0.29}, {"member": "H (between the sites)", "note": "r²SCAN's are 1.99 Å apart.", "r²SCAN": 0.091, "PBEsol": 0.067, "RPBE": 0.064}, {"member": "Mn (in place of Al)", "note": "r²SCAN's are 1.73 Å apart. Its own record lists doubts.", "r²SCAN": 0.1, "PBEsol": 0.143, "RPBE": 0.096}, {"member": "Mo (in place of Al)", "note": "r²SCAN's are 1.75 Å apart. Its own record lists doubts.", "r²SCAN": 0.218, "PBEsol": 0.264, "RPBE": 0.204}, {"member": "N (between the sites)", "note": "r²SCAN's are 2.30 Å apart.", "r²SCAN": 0.176, "PBEsol": 0.131, "RPBE": 0.138}, {"member": "O (between the sites)", "note": "r²SCAN's are 2.22 Å apart.", "r²SCAN": 0.171, "PBEsol": 0.12, "RPBE": 0.123}, {"member": "Ru (in place of Al)", "note": "r²SCAN's are 1.72 Å apart.", "r²SCAN": -0.047, "PBEsol": -0.01, "RPBE": -0.028}, {"member": "S (off-centre in a vacancy of Al)", "note": "r²SCAN's are 2.52 Å apart. Its own record lists doubts.", "r²SCAN": 0.415, "PBEsol": 0.303, "RPBE": 0.334}, {"member": "Si (in place of Al)", "note": "r²SCAN's are 1.91 Å apart.", "r²SCAN": -0.063, "PBEsol": -0.05, "RPBE": -0.053}, {"member": "Ti (in place of Al)", "note": "r²SCAN's are 1.79 Å apart. Its own record lists doubts.", "r²SCAN": 0.328, "PBEsol": 0.359, "RPBE": 0.29}], "agreement": {"margin": 0.02, "all methods": {"on_each_member's_sign": {"agree": 10, "disagree": 0, "too_close_to_tell": 1}, "on_each_pair's_order": {"agree": 46, "disagree": 3, "too_close_to_tell": 6}}, "PBEsol against r²SCAN": {"on_each_member's_sign": {"agree": 10, "disagree": 0, "too_close_to_tell": 1}, "on_each_pair's_order": {"agree": 46, "disagree": 3, "too_close_to_tell": 6}, "mean_difference": -0.0155, "mean_absolute_difference_as_percent_of_the_mean_size": 24.9, "mean_absolute_difference_in_changes_between_members_as_percent_of_their_mean_size": 35.7}, "RPBE against r²SCAN": {"on_each_member's_sign": {"agree": 11, "disagree": 0}, "on_each_pair's_order": {"agree": 51, "disagree": 0, "too_close_to_tell": 4}, "mean_difference": -0.0306, "mean_absolute_difference_as_percent_of_the_mean_size": 19.2, "mean_absolute_difference_in_changes_between_members_as_percent_of_their_mean_size": 20.8}}}]}